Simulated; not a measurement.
{"formula": "Hf2Mo3Cr", "space_group": "R-3m", "property": "magnetic ground state among collinear orders", "method": {"name": "r²SCAN", "program": "dft", "known_error": "On metals of V to Ni other than oxides and halides in our tests, it told rightly whether a magnet has a net moment or is an antiferromagnet in 82 of 96, made strong magnets' net moments 14% too large on average, and gave moments to 13 of 22 that have no magnetic order. Its competing phases and elements may have used any of our builds. Put on one zero, their energies agreed within 0.13 meV per atom in nine of ten, but about one magnetic run in fifty ended in another state."}, "notes": ["The moments are spins alone, and a site's is that within a sphere whose radius is about 0.4 of its atom's shortest bond.", "The values with spin–orbit coupling rest on a further run, with no atom moved and the spins started along c. All the others leave it out.", "r²SCAN puts the magnetic metals Cr, Fe and Co too low in energy beside many of their compounds, so one that has been made can seem unstable, most of all where that element is among its competing phases.", "Plain r²SCAN's moments in the antiferromagnetic metals that we tested were about right where the measured ones are large, but 1 to 2 μB too high where those are about 2 μB or less. Plain r²SCAN also gives moments, small or large, to many metals that have no magnetic order."], "caution": "Some of these results are doubtful; see the notes after them.", "structure": {"cell": {"a": 5.24, "c": 13.083}, "sites": [["Hf", "6c", 0, 0, 0.3749], ["Mo", "9d", 0.5, 0, 0.5], ["Cr", "3a", 0, 0, 0]], "relaxed_in": "r²SCAN", "starting_structure": "a calculated one from the Alexandria database"}, "values": {"magnetic_order": "antiferromagnetic", "kind_of_order_is_decided_in_this_method": true, "net_moment_μB_per_formula_unit": 0.0, "site_moments_μB": {"Hf": [0.16, -0.16], "Cr": [1.9, -1.9]}, "with_spin_orbit": {"sizes_of_spin_moments_μB": {"Hf": 0.16, "Cr": 1.9}}, "without_it_on_the_same_k_points": {"sizes_of_spin_moments_μB": {"Hf": 0.16, "Cr": 1.91}}, "list_of_orders": [{"order": "the ground state's order (spins opposed in none of the Cr–Cr pairs at 5.24 Å and all at 5.31 Å)", "energy_meV_per_magnetic_atom": -87}, {"order": "spins opposed in 2/3 of the Cr–Cr pairs at 5.24 Å and 2/3 at 5.31 Å", "energy_meV_per_magnetic_atom": -44}, {"order": "spins opposed in 2/3 of the Cr–Cr pairs at 5.24 Å and 1/3 at 5.31 Å (1.4 μB on Cr)", "energy_meV_per_magnetic_atom": -7.0}, {"order": "parallel spins (1.3 μB on Cr)", "energy_meV_per_magnetic_atom": 0}]}, "ground_state": {"method": "r²SCAN", "program": "dft", "energy_above_hull_meV_per_atom": 31}, "notes_on_the_results": {"notes": ["By their coarse meshes of k-points, the list's energies can be several meV off.", "Spins are parallel out to 5.24 Å, and opposed in all of the Cr–Cr pairs at 5.31 Å and in all at 7.46 Å. The spins form alternating (001) layers, 4.4 Å apart.", "This is the lowest state found from 11 collinear starts. The list's distances and energies, per Cr, are from rougher runs with fewer k-points, on one structure close to the final one. With the two compared states relaxed and with the full k-points, this state lies 43 meV per Cr below the state without moments."]}}